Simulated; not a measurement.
{"formula": "Co2RuZnN", "space_group": "P4/mmm", "property": "magnetic ground state among collinear orders", "method": {"name": "r²SCAN", "program": "dft", "known_error": "On metals of V to Ni other than oxides and halides in our tests, it told rightly whether a magnet has a net moment or is an antiferromagnet in 82 of 96, made strong magnets' net moments 14% too large on average, and gave moments to 13 of 22 that have no magnetic order. Its competing phases and elements may have used any of our builds. Put on one zero, their energies agreed within 0.13 meV per atom in nine of ten, but about one magnetic run in fifty ended in another state."}, "notes": ["The moments are spins alone, and a site's is that within a sphere whose radius is about 0.4 of its atom's shortest bond.", "Plain r²SCAN's moments in the antiferromagnetic metals that we tested were about right where the measured ones are large, but 1 to 2 μB too high where those are about 2 μB or less. Plain r²SCAN also gives moments, small or large, to many metals that have no magnetic order."], "caution": "Some of these results are doubtful; see the notes after them.", "values": {"magnetic_order": "antiferromagnetic", "kind_of_order_is_decided_in_this_method": true, "net_moment_μB_per_formula_unit": 0.0, "site_moments_μB": {"Co": [1.29, -1.29], "N": [0.04, -0.04]}, "list_of_orders": [{"order": "the ground state's order (spins opposed in none of the Co–Co pairs at 2.65 Å, none of the other Co–Co pairs at 3.74 Å, none of the bridged Co–Co pairs at 3.74 Å and all of the Co–Co pairs at 3.96 Å)", "energy_meV_per_magnetic_atom": -51}, {"order": "parallel spins", "energy_meV_per_magnetic_atom": 0}, {"order": "spins opposed in half of the Co–Co pairs at 2.65 Å, all of the other Co–Co pairs at 3.74 Å, all of the bridged Co–Co pairs at 3.74 Å and none of the Co–Co pairs at 3.96 Å", "energy_meV_per_magnetic_atom": 32}]}, "structure": {"cell": {"a": 3.743, "c": 3.96}, "sites": [["Co", "2e", 0, 0.5, 0.5], ["Ru", "1a", 0, 0, 0], ["Zn", "1c", 0.5, 0.5, 0], ["N", "1b", 0, 0, 0.5]], "relaxed_in": "r²SCAN", "starting_structure": "a calculated one from the Alexandria database"}, "ground_state": {"method": "r²SCAN", "program": "dft", "energy_above_hull_meV_per_atom": 48}, "notes_on_the_results": {"notes": ["By their coarse meshes of k-points, the list's energies can be several meV off.", "Spins are parallel out to 3.74 Å, and opposed in all of the Co–Co pairs at 3.96 Å and in all at 4.76 Å. The spins form alternating (001) layers, 4.0 Å apart. The pairs that N bridges at over 140° are Co–N–Co at 3.74 Å (180°), all parallel.", "This is the lowest state found from nine collinear starts. The list's distances and energies, per Co, are from rougher runs with fewer k-points, on the structure relaxed from parallel spins. With the full k-points, and relaxed only where that promised a gain, this state lies 51 meV per Co below parallel spins. Relaxing this order promised next to no gain, so its structure is the one to which the parallel start relaxed. The list leaves out further states, from +98 up."]}}